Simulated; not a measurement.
{"material": "Er on InP(001)", "family": "semiconductors under one contact", "design": {"semiconductor": "InP", "face": "(001)", "contact": "Er"}, "name": "Er on InP(001)", "semiconductor": "InP", "semiconductor_face": "(001)", "contact": "Er", "contact_structure": "hcp", "contact_space_group": "P6_3/mmc", "spin": "none, so any magnetic order is left out", "terminating_element": null, "segregated_element": null, "method": "Periodic cells of alternating semiconductor and contact, each with two interfaces and its own orientation of the contact, which takes the strain. The learned potential PET-MAD chose each cell's endings and arrangement. Our DFT code then relaxed all but the semiconductor's middle in r²SCAN (PAW, 480 eV). A barrier joins r²SCAN's Fermi level to the bulk's HSE06 band edges through the electrostatic potential in that middle, with spin–orbit coupling in the valence edge. It and the interface energy are means of the cell's two interfaces. The interface energy is against the bulk semiconductor and the strained contact, whose strain energy is the learned potential's, at the chemical potentials given, which are in the middle of any range that is left free, and against the pure element for any added atoms. That with no reservoir has each cell at the potentials that favour it least, of those that the two crystals allow. A relaxation has settled once its forces are under 0.12 eV/Å and the next step promises under 0.03 eV, or once they are under 0.35 eV/Å and two steps have gained under 0.03 eV.", "check_against_measurements": {"summary": "The calculated electron barriers were compared with 84 published values, for cleanly laid metals and a few silicides on 16 semiconductors, and their difference between two semiconductors under one contact was 0.42 eV off (root mean square), or 0.38 eV without two partly finished cases. Diamond, SiC, GaN and ZnO were then set aside, as their barriers had been 0.6 to 1.2 eV off in separate checks of changing the contact, and on the other eleven it was 0.30 eV off, against 0.58 eV for predicting none, with barriers that were 0.16 eV too low on average, and nearly 0.4 eV on ZnS, ZnTe and CdTe. The difference between two contacts on one III–V crystal was worse than predicting none, and so was that between two nitrides or other such compounds on Si or Ge. On Ge, counting a later comparison, six of the seven contacts that were calculated under 0.35 eV measure 0.49 to 0.60. The ordered alloys, InAs, GaSb, AlSb, AlP, BP, BAs, BeTe, CdSe, the polar faces of CdS, compound contacts on any of these but Si and Ge, hole barriers, interface energies and the effect of changing the face are unchecked.", "properties": {"electron barrier": {"bar": "missed, with an error in a change of 0.42 eV, against a bar of 0.40 and 1.50 for predicting no change, once two partly finished cases are counted", "least_change_taken_as_resolved": "0.45 eV"}}, "failed": {"a barrier's change between two contacts on one III–V crystal": "an error in a change of 0.22 eV, against a bar of 0.40 and 0.17 for predicting no change", "a barrier's change between two nitrides or other such compounds on Si or Ge": "an error in a change of 0.36 eV, against a bar of 0.40 and 0.26 for predicting no change"}}, "known_limit": "Where our DFT code holds a lanthanide's 4f shell in the core, it uses pslibrary's PAW files with an added f projector. That projector was set by agreement with VASP, so a repeat in VASP isn't wholly independent.", "notes": ["the 4f electrons of Er are held in the core, as for a trivalent atom", "every interface is clean and at 0 K; the search lets the outer 3 to 4 Å of each crystal mix, which for a reactive metal can take up most or all of the contact, as that may be only 11 Å thick", "the search is short and can miss the lowest arrangement, and the barriers have no image lowering or band bending", "the k-mesh is shifted to leave out the zone's centre, so states at a band's very edge aren't sampled; a negative barrier means that the Fermi level lies in the band, and its size is rough", "VASP supplied the band edges' small steps from the k-mesh to the true extrema, and the spin–orbit shift", "the learned potential was given Y in place of Er"], "caution": "Some of these results are doubtful; see the notes after them.", "electron_barrier_eV": -0.02, "hole_barrier_eV": 1.36, "hse06_band_gap_eV": 1.34, "interface_energy_J_per_m2": -3.43, "interface_energy_with_no_reservoir_J_per_m2": -3.09, "values_are": "means over the cells", "cells_without_a_result": 0, "barrier_standard_error_eV": 0.43, "barrier_standard_error_is": "from the difference between a cell's two interfaces", "chemical_potentials_against_the_elements_eV": {"In": -0.38, "P": -0.38, "Er": 0.0}, "cells": [{"contact_face": "(0001)", "contact_strains_percent": [-1.1, -4.9], "area_angstrom2": 52.3, "formula": "Er30In24P30", "electron_barrier_eV": -0.02, "hole_barrier_eV": 1.36, "interface_energy_J_per_m2": -3.43, "rough_electron_barriers_at_the_semiconductors_upper_and_lower_faces_from_the_field_in_its_middle_eV": [0.41, -0.46], "k_mesh": [6, 4, 1], "largest_force_eV_per_angstrom": 0.112, "relaxation_settled": true, "thickest_mixed_layer_angstrom": 5.8, "contact_atoms": 30, "contact_atoms_over_3.6_angstrom_from_the_semiconductors": 7, "structure_from_the_learned_potential": {"lattice_angstrom": [[4.174, 4.174, 0.0], [-8.349, 4.174, 0.0], [0.576, -1.849, 42.79]], "species": ["P", "Er", "Er", "Er", "Er", "P", "Er", "P", "P", "Er", "Er", "Er", "Er", "Er", "In", "In", "In", "P", "P", "P", "In", "In", "In", "P", "P", "P", "In", "In", "In", "P", "P", "P", "In", "In", "In", "P", "P", "P", "In", "In", "In", "P", "P", "P", "In", "In", "In", "P", "P", "P", "In", "In", "In", "P", "P", "P", "In", "In", "Er", "P", "P", "In", "Er", "Er", "Er", "Er", "P", "P", "P", "Er", "Er", "Er", "Er", "Er", "Er", "Er", "Er", "Er", "Er", "Er", "Er", "Er", "Er", "Er"], "cartesian_positions_angstrom": [[-5.836, 6.176, -17.078], [-3.151, 7.81, -16.612], [-0.267, 5.622, -16.379], [-3.532, 4.478, -16.469], [-0.284, 2.403, -16.423], [0.083, 0.174, -14.064], [-6.059, 6.341, -13.966], [-0.053, 4.099, -13.997], [-4.238, 4.065, -13.853], [-2.16, 6.207, -13.555], [-2.197, 2.055, -13.553], [0.006, 0.007, -11.285], [-0.018, 4.182, -11.219], [-4.199, 4.112, -11.119], [-6.271, 6.27, -10.646], [-2.057, 2.056, -10.448], [-2.151, 6.234, -10.44], [-6.272, 4.208, -8.952], [2.098, 4.108, -8.945], [-2.086, 4.142, -8.888], [-4.195, 4.179, -7.371], [4.174, 4.178, -7.39], [0.022, 4.172, -7.374], [-4.172, 6.268, -5.933], [0.001, 2.082, -5.932], [-4.175, 2.086, -5.932], [-2.087, 2.087, -4.428], [-2.087, 6.262, -4.428], [-6.262, 6.262, -4.428], [-2.087, 4.174, -2.952], [-6.262, 4.174, -2.952], [2.087, 4.174, -2.952], [4.174, 4.174, -1.476], [0.0, 4.174, -1.476], [-4.174, 4.174, -1.476], [0.0, 2.087, 0.0], [-4.174, 2.087, 0.0], [-4.174, 6.262, 0.0], [-2.087, 6.262, 1.476], [2.087, 2.087, 1.476], [-2.087, 2.087, 1.476], [-6.262, 4.174, 2.952], [2.087, 4.174, 2.952], [-2.087, 4.174, 2.952], [0.0, 4.174, 4.428], [-4.174, 4.174, 4.428], [0.0, 0.0, 4.428], [-4.244, 2.104, 5.856], [-4.173, 6.272, 5.962], [0.079, 2.056, 5.915], [2.118, 1.992, 7.506], [-2.116, 2.039, 7.19], [-2.055, 6.384, 7.439], [-2.14, 4.132, 8.586], [2.017, 4.222, 8.791], [-6.202, 4.144, 9.293], [-0.137, 3.679, 10.083], [-0.222, 0.562, 10.361], [-3.64, 5.008, 10.591], [-3.563, 2.864, 12.236], [-1.222, 5.22, 12.206], [2.674, 2.872, 12.63], [-0.848, 2.366, 12.871], [-6.372, 3.738, 12.619], [-3.264, 4.994, 14.212], [0.459, 5.417, 14.525], [-4.511, 8.019, 14.888], [-5.386, 3.45, 15.237], [-1.361, 3.136, 15.482], [1.665, 1.887, 15.621], [2.763, 5.061, 17.332], [-2.996, 6.992, 17.267], [-3.684, 3.571, 17.416], [-0.333, 4.266, 17.819], [-4.254, 5.944, 20.395], [-0.943, 6.661, 20.355], [1.755, 4.178, 20.806], [-7.425, 5.279, 19.672], [-1.819, 3.289, 20.479], [-2.754, 7.824, 23.035], [-3.567, 4.271, 23.288], [-0.968, 1.854, 23.451], [-5.83, 6.753, 24.069], [-0.283, 5.18, 23.369]]}, "structure_relaxed_in_r2scan": {"lattice_angstrom": [[4.174, 4.174, 0.0], [-8.349, 4.174, 0.0], [0.55, -1.815, 42.336]], "species": ["P", "Er", "Er", "Er", "Er", "P", "Er", "P", "P", "Er", "Er", "Er", "Er", "Er", "In", "In", "In", "P", "P", "P", "In", "In", "In", "P", "P", "P", "In", "In", "In", "P", "P", "P", "In", "In", "In", "P", "P", "P", "In", "In", "In", "P", "P", "P", "In", "In", "In", "P", "P", "P", "In", "In", "In", "P", "P", "P", "In", "In", "Er", "P", "P", "In", "Er", "Er", "Er", "Er", "P", "P", "P", "Er", "Er", "Er", "Er", "Er", "Er", "Er", "Er", "Er", "Er", "Er", "Er", "Er", "Er", "Er"], "cartesian_positions_angstrom": [[-5.814, 6.144, -16.957], [-3.108, 7.703, -16.541], [-0.359, 5.498, -16.328], [-3.594, 4.366, -16.347], [-0.262, 2.282, -16.321], [0.088, 0.223, -14.081], [-6.022, 6.361, -13.946], [-0.044, 4.11, -13.969], [-4.206, 4.12, -13.755], [-2.12, 6.26, -13.52], [-2.196, 2.111, -13.537], [0.004, 0.025, -11.378], [-0.002, 4.224, -11.265], [-4.18, 4.16, -11.112], [-6.293, 6.294, -10.659], [-2.009, 2.081, -10.466], [-2.127, 6.284, -10.439], [-6.266, 4.235, -8.941], [2.08, 4.144, -8.955], [-2.097, 4.18, -8.896], [-4.198, 4.178, -7.366], [4.166, 4.178, -7.409], [0.012, 4.167, -7.383], [-4.174, 6.275, -5.922], [-0.003, 2.08, -5.923], [-4.175, 2.082, -5.92], [-2.087, 2.087, -4.428], [-2.087, 6.262, -4.428], [-6.262, 6.262, -4.428], [-2.087, 4.174, -2.952], [-6.262, 4.174, -2.952], [2.087, 4.174, -2.952], [4.174, 4.174, -1.476], [0.0, 4.174, -1.476], [-4.174, 4.174, -1.476], [0.0, 2.087, 0.0], [-4.174, 2.087, 0.0], [-4.174, 6.262, 0.0], [-2.087, 6.262, 1.476], [2.087, 2.087, 1.476], [-2.087, 2.087, 1.476], [-6.262, 4.174, 2.952], [2.087, 4.174, 2.952], [-2.087, 4.174, 2.952], [0.0, 4.174, 4.428], [-4.174, 4.174, 4.428], [0.0, 0.0, 4.428], [-4.204, 2.108, 5.87], [-4.138, 6.272, 5.951], [0.082, 2.074, 5.909], [2.145, 2.036, 7.507], [-2.09, 2.092, 7.261], [-2.027, 6.384, 7.478], [-2.011, 4.163, 8.702], [2.121, 4.254, 8.82], [-6.158, 4.191, 9.231], [0.048, 3.688, 10.216], [-0.137, 0.467, 10.473], [-3.714, 4.88, 10.586], [-3.738, 2.786, 12.259], [-1.38, 5.301, 12.298], [2.504, 2.784, 12.655], [-0.984, 2.424, 12.821], [-6.493, 3.708, 12.81], [-3.356, 4.936, 14.152], [0.235, 5.462, 14.584], [-4.445, 7.829, 14.858], [-5.327, 3.625, 15.329], [-1.436, 3.112, 15.441], [1.571, 1.913, 15.627], [2.761, 5.021, 17.17], [-2.952, 6.957, 17.138], [-3.645, 3.473, 17.422], [-0.322, 4.208, 17.768], [-4.279, 5.895, 20.184], [-1.001, 6.617, 20.238], [1.74, 4.192, 20.618], [-7.471, 5.248, 19.634], [-1.841, 3.271, 20.384], [-2.766, 7.73, 22.84], [-3.582, 4.214, 22.983], [-1.009, 1.819, 23.263], [-5.847, 6.708, 23.767], [-0.332, 5.108, 23.097]]}}], "notes_on_the_results": {"notes": ["in cell 1 the two interfaces together are rich in the semiconductor's anions, as the search could choose among a face's endings and add atoms; a real contact with fewer to draw on could have another barrier", "at electron barriers under 0.09 eV the Fermi level is inside r²SCAN's own conduction band, whose electrons may hold the barrier up", "in its cell the two crystals have mixed, so the interface isn't abrupt: the barrier there is that of the mixed layer found, and not of the contact's own crystal and face, and the interface energy includes the heat of that reaction, as far as this thin cell and short search let it go", "the search could add or remove atoms at the chemical potentials given, as if from a reservoir, and the interface energy includes what that gained; had the two crystals been their only source, with pure elements left over, the same cells would give −3.09 J/m², or less if those elements reacted in turn", "the learned potential has this contact's own cell up to 4% from r²SCAN's, so its choice of cells, and the strain energy that the interface energy rests on, are less sure"]}, "run_times": ["structure search with the learned potential PET-MAD (84 atoms): 488 s on 16 vCPUs (AMD EPYC).", "r²SCAN relaxation in our DFT code (84 atoms): 94 s on 16 vCPUs (AMD EPYC).", "r²SCAN single point in our DFT code (84 atoms): 592 s on 16 vCPUs (AMD EPYC)."]}